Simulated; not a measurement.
{"formula": "CsPbCl3", "space_group": "Pm-3m", "property": "the elastic constants, and the bulk, shear and Young's moduli, in a hybrid", "method": {"name": "small strains in a hybrid, starting from the crystal as relaxed in B3LYP", "program": "dft", "run_in": "B3LYP", "as_run": ["The DFT code strained the relaxed crystal in B3LYP. Its stresses are corrected for a coarse k-mesh by runs of r²SCAN."], "in_general": "The crystal is strained slightly along each independent direction, in the hybrid that relaxed it and its own magnetic order. Each cell's atoms are relaxed on a coarse k-mesh, and r²SCAN's change of stress on a fine one corrects for that, except in a magnetic or correlated insulator, or where a strain nearly closes r²SCAN's gap. The moduli are Hill's means at 0 K. The DFT code relaxes the crystal and each strained cell's atoms, and gives the stresses. Our own scripts combine them and fit the constants."}, "notes": ["The DFT code strained the relaxed crystal in B3LYP. Its stresses are corrected for a coarse k-mesh by runs of r²SCAN."], "caution": "Some of these results are doubtful; see the notes after them.", "values": {"bulk_modulus_in_GPa": 21, "shear_modulus_in_GPa": 9, "Young's_modulus_in_GPa": 24}, "structure": {"cell": {"a": 5.793}, "sites": [["Cs", "1a", 0, 0, 0], ["Pb", "1b", 0.5, 0.5, 0.5], ["Cl", "3c", 0, 0.5, 0.5]], "relaxed_in": "B3LYP", "starting_structure": "a calculated one from the Materials Project"}, "notes_on_the_results": {"notes": ["Elastic constants in GPa (atoms relaxed under strains of about 1%): C₁₁ = 46.0, C₁₂ = 8.2, C₄₄ = 5.4.", "A polycrystal, by Hill's mean: bulk modulus 20.8 GPa, shear modulus 9.2 GPa, Young's modulus 24.0 GPa, Poisson's ratio 0.31. The crystal is so anisotropic that the mean is only a rough guide, since Reuss's and Voigt's bounds put the shear modulus between 7.6 and 10.8 GPa.", "Held at the hybrid's lattice and not its own, and with its atoms relaxed, r²SCAN gives a bulk modulus of 18.2 GPa and a shear modulus of 9.2 GPa."]}, "run_times": {"this_calculation": ["r²SCAN relaxation in a fixed cell for the elastic constants, 3 runs (5 atoms, 5×5×5 k-mesh, 1 step): 6 to 10 s each on 4 vCPUs (Intel Xeon), summing to 23 s.", "B3LYP relaxation in a fixed cell for the elastic constants, 2 runs (5 atoms, 32 k-points, 1 step): 11 to 12 s each on 16 vCPUs (AMD EPYC).", "r²SCAN single point for the elastic constants, 4 runs (5 atoms): from 3 s (32 k-points) to 3 s (5×5×5 k-mesh) on 4 vCPUs (Intel Xeon), summing to 12 s.", "Together these used 8.5 vCPU-minutes."]}}